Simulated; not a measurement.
{"formula": "CsB3O5", "space_group": "P2_12_12_1", "property": "the gap and the moments in a hybrid functional", "method": {"name": "a hybrid functional, starting from the crystal as relaxed in r²SCAN", "program": "dft", "settings": {"hybrid": "PBE0"}, "run_in": "PBE0", "as_run": ["The DFT code calculated the crystal as relaxed in r²SCAN, with no atom moved, in PBE0, which has 25% exact exchange at every range, with the rest of exchange and correlation from PBE."], "in_general": "Bands and any moments are made self-consistent in the hybrid from the ground state's magnetic order, with atoms held and without spin–orbit coupling. The less a crystal screens, the more exact exchange it needs. In our tests against 125 nonmagnetic solids' measured gaps, HSE06 was mostly nearer where PBE0 gave under 5 eV, which averaged 0.5 too wide. PBE0 was nearer above. Beyond 6.5 eV both fell short. The DFT code gives the levels and the moments, and our own scripts find the band edges among them."}, "notes": ["The DFT code calculated the crystal as relaxed in r²SCAN, with no atom moved, in PBE0, which has 25% exact exchange at every range, with the rest of exchange and correlation from PBE."], "structure": {"cell": {"a": 6.047, "b": 8.48, "c": 9.599}, "sites": [["Cs", "4a", 0.0072, 0.2359, 0.1326], ["B", "4a", 0.0306, 0.9255, 0.8038], ["B", "4a", 0.071, 0.1472, 0.6445], ["B", "4a", 0.2364, 0.6275, 0.033], ["O", "4a", 0.0447, 0.7697, 0.7745], ["O", "4a", 0.0891, 0.5619, 0.944], ["O", "4a", 0.1277, 0.4804, 0.6026], ["O", "4a", 0.1682, 0.03, 0.7387], ["O", "4a", 0.2502, 0.2159, 0.5608]], "relaxed_in": "r²SCAN", "starting_structure": "a measured one from the Crystallography Open Database"}, "values": {"band_gap_by_PBE0_in_eV": 7.98}, "notes_on_the_results": {"notes": ["Band gap (PBE0): 7.98 eV, indirect, from the zone-boundary point k = (0, 0.5, 0) to Γ. The least direct gap is 8.01 eV, at Γ. r²SCAN's own gap is 6.13 eV, from a point near k = (0, 0.23, 0) to Γ, and its least direct gap is 6.15 eV. Here k is in the reciprocal axes of the conventional cell."]}, "run_times": {"this_calculation": ["PBE0 single point with band energies (36 atoms, 12 k-points, bands at 7 k-points): 77 s on 16 vCPUs (AMD EPYC)."]}}